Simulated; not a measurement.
{"formula": "Na2B4O7", "space_group": "P-1", "property": "relaxed structure and ground state", "method": {"name": "B3LYP", "program": "dft", "in_general": "The crystal is relaxed with density functional theory in a plane-wave PAW code, using B3LYP, a hybrid functional that was fitted to molecules, with a fifth of exact exchange, with spin. DFT starts from a learned potential's guess (PET-MAD or PET-OMat) where that lies near the starting structure, and from the starting structure too where the guess goes far. A few collinear magnetic orders are tried wherever a moment survives, and the relaxation keeps the starting symmetry unless such an order lowers it. All this is at 0 K, for perfectly ordered crystals, without zero-point energy, spin–orbit coupling, a Hubbard U or long-range dispersion forces. Here r²SCAN relaxes each crystal first and searches its magnetic orders. B3LYP then relaxes it again on a coarser k-mesh, and its energy is corrected to the usual mesh by the change that r²SCAN shows between the two. In HSE06, where we tested it, that leaves an error of about 2 meV per atom in an insulator, and up to 20 in a metal. Where both functionals give a crystal no moments and a gap of over 0.15 eV, and r²SCAN shows that the coarser mesh displaces its structure, that is corrected in the same way."}, "structure": {"cell": {"a": 6.597, "b": 8.785, "c": 10.593, "alpha": 93.22, "beta": 94.3, "gamma": 90.84}, "sites": [["Na", "2i", 0.0227, 0.0478, 0.2711], ["Na", "2i", 0.0576, 0.5834, 0.6431], ["Na", "2i", 0.3255, 0.1519, 0.4833], ["Na", "2i", 0.3914, 0.3563, 0.8894], ["B", "2i", 0.1056, 0.3108, 0.0764], ["B", "2i", 0.1544, 0.7591, 0.0895], ["B", "2i", 0.1628, 0.7774, 0.4706], ["B", "2i", 0.2539, 0.7377, 0.8687], ["B", "2i", 0.3346, 0.5641, 0.3575], ["B", "2i", 0.3745, 0.8246, 0.2977], ["B", "2i", 0.4257, 0.327, 0.2265], ["B", "2i", 0.4502, 0.9385, 0.773], ["O", "2i", 0.0191, 0.8153, 0.5442], ["O", "2i", 0.0333, 0.7027, 0.8368], ["O", "2i", 0.0485, 0.2791, 0.9481], ["O", "2i", 0.1903, 0.8249, 0.2082], ["O", "2i", 0.1874, 0.6171, 0.4367], ["O", "2i", 0.2863, 0.896, 0.8342], ["O", "2i", 0.3003, 0.7308, 0.0082], ["O", "2i", 0.3012, 0.3526, 0.1064], ["O", "2i", 0.304, 0.8755, 0.4229], ["O", "2i", 0.3452, 0.4119, 0.3361], ["O", "2i", 0.3666, 0.6314, 0.7937], ["O", "2i", 0.4028, 0.1632, 0.2572], ["O", "2i", 0.4565, 0.0853, 0.7361], ["O", "2i", 0.4507, 0.6672, 0.3027]], "relaxed_in": "B3LYP", "starting_structure": "a measured one from the Crystallography Open Database", "before_relaxation": {"space_group": "P-1", "cell": {"a": 6.549, "b": 8.626, "c": 10.491, "alpha": 93.25, "beta": 94.87, "gamma": 90.84}, "sites": [["Na", "2i", 0.0229, 0.0362, 0.2725], ["Na", "2i", 0.0608, 0.5781, 0.6437], ["Na", "2i", 0.3247, 0.1606, 0.4823], ["Na", "2i", 0.3898, 0.367, 0.8875], ["B", "2i", 0.1079, 0.3192, 0.0778], ["B", "2i", 0.1555, 0.7444, 0.0909], ["B", "2i", 0.1715, 0.7778, 0.4741], ["B", "2i", 0.2507, 0.7399, 0.8685], ["B", "2i", 0.3445, 0.556, 0.3666], ["B", "2i", 0.3817, 0.8155, 0.2994], ["B", "2i", 0.4291, 0.3227, 0.2288], ["B", "2i", 0.4489, 0.9466, 0.7797], ["O", "2i", 0.0253, 0.8189, 0.5449], ["O", "2i", 0.0281, 0.7053, 0.8351], ["O", "2i", 0.049, 0.2966, 0.9473], ["O", "2i", 0.1913, 0.8067, 0.2124], ["O", "2i", 0.1965, 0.6127, 0.4443], ["O", "2i", 0.284, 0.9026, 0.8408], ["O", "2i", 0.3016, 0.7226, 0.008], ["O", "2i", 0.3049, 0.3636, 0.1101], ["O", "2i", 0.3144, 0.8756, 0.4243], ["O", "2i", 0.3513, 0.4007, 0.345], ["O", "2i", 0.3607, 0.6348, 0.7879], ["O", "2i", 0.4005, 0.1544, 0.2497], ["O", "2i", 0.4516, 0.096, 0.7425], ["O", "2i", 0.4653, 0.6584, 0.3116]]}}, "values": {"volume_Å3_per_atom": 11.75, "density_g_per_cm3": 2.19, "formation_energy_eV_per_atom": -2.588, "band_gap_eV": 6.57, "least_direct_gap_eV": 6.63, "magnetic_order": "none"}, "measured": ["Measured at 298 K: a = 6.549 Å, b = 8.626 Å, c = 10.491 Å, α = 93.25°, β = 94.87° and γ = 90.84° (Nishiyasu and Kyono, Journal of Mineralogical and Petrological Sciences, 2023; COD 1570775). The relaxed volume is 3.7% larger. In the measured cell, the relaxed fractional coordinates put every atom within 0.17 Å of its measured place."], "notes_on_the_results": {"notes": ["Relaxed Na₂B₄O₇: space group P-1, 52 atoms in the primitive cell, 11.75 Å³ per atom, 2.19 g/cm³", "Neighbours: Na1 and Na4 have 6 O at 2.28 to 2.87 Å [more O from 3.24 Å]. Na2 has 6 O at 2.27 to 2.68 Å. Na3 has 7 O at 2.30 to 2.98 Å and 1 Na at 2.99 Å [1 more O at 3.44 Å]. B1, B2, B3, B5 and B8 have 3 O at 1.31 to 1.45 Å. B4, B6 and B7 have 4 O at 1.44 to 1.50 Å. O1 has 1 B at 1.31 Å and 3 Na (1 at 2.28, 1 at 2.30 and 1 at 2.35 Å). O2 has 2 B at 1.35 and 1.49 Å (124° apart) and 2 Na at 2.27 and 2.55 Å. O3, O4, O6, O7 and O8 have 2 B at 1.35 to 1.49 Å (119 to 130° apart) and 1 Na at 2.32 to 2.49 Å. O5, O11 and O12 have 2 B at 1.37 to 1.50 Å (117 to 123° apart) and 2 Na at 2.44 to 2.71 Å. O9 has 2 B at 1.40 and 1.49 Å (115° apart) and 3 Na (1 at 2.47, 1 at 2.59 and 1 at 2.87 Å). O10 and O13 have 2 B at 1.35 to 1.48 Å (128 to 130° apart) and 2 Na at 2.68 to 2.86 Å. O14 has 2 B at 1.36 and 1.48 Å (117° apart) and 2 Na at 2.36 and 2.98 Å. The shortest Na–B distance is 2.69 Å.", "Formation energy: −2.588 eV per atom, from bcc Na (space group Im-3m), α-rhombohedral B (space group R-3m) and O₂ molecules.", "Magnetism: no moments.", "r²SCAN had relaxed the crystal to 11.23 Å³ per atom.", "Band gap (B3LYP): 6.57 eV, indirect, from the zone-boundary point k = (0, 0.5, −0.5) to Γ. The least direct gap is 6.63 eV, at Γ. On this structure r²SCAN's gap is 5.16 eV, and its least direct gap is 5.22 eV. Here k is in the reciprocal axes of the conventional cell."]}, "run_times": {"this_calculation": ["The learned potential PET-MAD, first guess at the structure, which DFT may not use (52 atoms): 20 s on 4 vCPUs (Intel Xeon).", "r²SCAN single point, 3 runs (52 atoms): from 16 s to 72 s (both of those: 72 k-points) on 16 vCPUs, summing to 1.9 min.", "r²SCAN single point (52 atoms, 6 k-points): 22 s on 4 vCPUs (Intel Xeon).", "r²SCAN relaxation (52 atoms, 18 k-points, 6 steps): 11 s on 16 vCPUs (AMD EPYC).", "B3LYP relaxation (52 atoms, 6 k-points, 8 steps): 93 s on 16 vCPUs (Intel Xeon).", "r²SCAN single point with band energies, 2 runs (52 atoms, 18 k-points): 19 s (bands at 29 k-points) and 24 s (bands at 95 k-points) on 16 vCPUs (AMD EPYC).", "B3LYP single point with band energies (52 atoms, 12 k-points, bands at 1 k-point): 23 s on 32 vCPUs (AMD EPYC).", "Together these used 84 vCPU-minutes."]}}